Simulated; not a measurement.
{"formula": "C6H15NO4", "space_group": "P-3", "property": "effective masses", "method": {"name": "r²SCAN+rVV10 without spin–orbit coupling or phonons, as the bare bands' conductivity masses, averaged over each edge's carriers at 300 K", "program": "The DFT code and BoltzTraP2 26.3.1"}, "notes": ["A carrier's mass is the harmonic mean over directions.", "The distance to the next band is the least at one k-point, among the states within 0.1 eV of the edge.", "The remaining notes are on the crystal's structure and ground state.", "In a crystal of molecules, the gap in r²SCAN+rVV10 was typically 35 to 45% narrower than by G₀W₀ in our tests."], "caution": "Some of these results are doubtful; see the notes after them.", "structure": {"cell": {"a": 8.126, "c": 6.532}, "sites": [["C", "6g", 0.0556, 0.3281, 0.2328], ["C", "6g", 0.1352, 0.5396, 0.2698], ["H", "6g", 0.0464, 0.5864, 0.1934], ["H", "6g", 0.0797, 0.3018, 0.0738], ["H", "6g", 0.1217, 0.2709, 0.3338], ["H", "6g", 0.1397, 0.5695, 0.4331], ["H", "6g", 0.2049, 0.732, 0.825], ["O", "2d", "1/3", "2/3", 0.9775], ["O", "6g", 0.1412, 0.7677, 0.7199], ["N", "2d", "1/3", "2/3", 0.1906]], "relaxed_in": "r²SCAN+rVV10", "starting_structure": "a measured one from the Crystallography Open Database"}, "values": {"electron_mass_mₑ": 1.6, "electron_masses_by_direction_mₑ": {"in the ab plane": 1.4, "along c": 2.1}, "electron_density_of_states_mass_mₑ": 1.6, "effective_density_of_conduction_states_at_300_K_per_cm3": 5e+19, "conduction_bottom_at": "Γ", "distance_to_the_next_conduction_band_eV": 0.14, "hole_mass_mₑ": 8.8, "hole_masses_by_direction_mₑ": {"in the ab plane": 9.7, "along c": 7.3}, "hole_density_of_states_mass_mₑ": 12, "effective_density_of_valence_states_at_300_K_per_cm3": 1.1e+21, "valence_top_at": "A", "distance_to_the_next_valence_band_eV": 0.0}, "ground_state": {"method": "r²SCAN+rVV10", "program": "dft", "energy_above_hull_meV_per_atom": 236, "magnetic_order": "none"}, "notes_on_the_results": {"notes": ["Two bands meet at the valence top, to within 5 meV.", "The remaining notes are on the crystal's structure and ground state.", "Its volume ends 6% smaller than in the measured structure from which it began. The calculation leaves out thermal and zero-point expansion.", "Another structure of this formula, a measured one (COD 7205614) in space group C2, made of separate C₆H₁₃O₂N and H₂O₂ groups, lies 43 meV per atom below the crystal."], "on_the_method": {"known_error": "We have no test on crystals of molecules or on bands as narrow as its holes', whose masses depend strongly on the functional, and whose real carriers often hop as small polarons."}}, "run_times": {"this_property": ["r²SCAN+rVV10 single point with band energies, 4 runs (52 atoms, 36 k-points): from 12 s (bands at 32 k-points) to 40 s (bands at 320 k-points) on 16 vCPUs (Intel Xeon), summing to 1.8 min.", "BoltzTraP2, band interpolation and Boltzmann transport (52 atoms, 10 bands, 149 irreducible k-points): 5 s on 4 vCPUs (AMD EPYC).", "Together these used 29 vCPU-minutes."]}}